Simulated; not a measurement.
{"series": "CH2CHOH*, on the clean faces of conductors", "what_changes": "the face", "about": "These values are gathered from the members' own records, and the series may have further members that aren't given here. A pair of members is compared in the methods that have both. The methods disagree on it if two put it in opposite orders, each by more than any stated margin, and it's otherwise too close to tell if one is within that margin. Signs are counted likewise. A percentage is null where the mean size is within the margin. Agreement between methods doesn't show that they're right.", "quantities": [{"quantity": "the energy of CH2CHOH(g) → CH2CHOH*, in eV", "methods_and_checks": ["Plane-wave PAW DFT. rev-vdW-DF2 made the structures and vibrations, from starts that learned potentials proposed, and r²SCAN+rVV10, optB88-vdW and RPBE are single points on those structures. optB88-vdW is close kin to rev-vdW-DF2, so their agreement shows little, and RPBE has no dispersion, so it binds large fragments too weakly. A star marks what is adsorbed. Each fragment is alone in its cell on a clean face, where a film that grows is crowded and rough. Energies are electronic, with no zero-point energy unless they say so. Against 9 binding energies of H, O and small molecules on Ru, Rh and Ir, derived from measurements, the mean absolute error was 0.33 eV (29% of the mean size) in rev-vdW-DF2, 0.49 (43%) in r²SCAN+rVV10, 0.33 (29%) in optB88-vdW and 0.29 (25%) in RPBE. In rev-vdW-DF2, all of them were too strong. RPBE's error is mostly that of NH₃ and two alkanes, which it binds too weakly or not at all. In rev-vdW-DF2, 7 differences between them of over 0.2 eV (0.61 on average) were 25% off, and 100% had the right sign. So rev-vdW-DF2 missed our pass mark (0.2 eV and 25%, with differences under 50% off and 85% right in sign). Trends between faces are barely tested. No measured case had a halogen, a precursor or a large ligand, or was on Mo or a compound."], "members": [{"member": "Co(0001)", "rev-vdW-DF2": -1.11, "r²SCAN+rVV10": -1.26, "optB88-vdW": -1.01, "RPBE": 0.02}, {"member": "Cu(111)", "rev-vdW-DF2": -0.49, "r²SCAN+rVV10": -0.7, "optB88-vdW": -0.52, "RPBE": 0.23}, {"member": "Ir(111)", "rev-vdW-DF2": -1.53, "r²SCAN+rVV10": -1.83, "optB88-vdW": -1.46, "RPBE": -0.44}, {"member": "Mo(110)", "rev-vdW-DF2": -1.85, "r²SCAN+rVV10": -2.09, "optB88-vdW": -1.76, "RPBE": -0.81}, {"member": "Ni(111)", "rev-vdW-DF2": -1.07, "r²SCAN+rVV10": -1.24, "optB88-vdW": -0.99, "RPBE": -0.09}, {"member": "Pt(111)", "rev-vdW-DF2": -1.51, "r²SCAN+rVV10": -1.8, "optB88-vdW": -1.49, "RPBE": -0.59}, {"member": "Rh(111)", "rev-vdW-DF2": -1.33, "r²SCAN+rVV10": -1.61, "optB88-vdW": -1.3, "RPBE": -0.26}, {"member": "Ru(0001)", "rev-vdW-DF2": -1.53, "r²SCAN+rVV10": -1.83, "optB88-vdW": -1.41, "RPBE": -0.42}, {"member": "W(110)", "rev-vdW-DF2": -1.99, "r²SCAN+rVV10": -2.34, "optB88-vdW": -1.86, "RPBE": -0.96}], "agreement": {"margin": 0.05, "all methods but RPBE": {"on_each_member's_sign": {"agree": 9, "disagree": 0}, "on_each_pair's_order": {"agree": 32, "disagree": 0, "too_close_to_tell": 4}}, "all methods": {"on_each_member's_sign": {"agree": 7, "disagree": 1, "too_close_to_tell": 1}, "on_each_pair's_order": {"agree": 32, "disagree": 0, "too_close_to_tell": 4}}, "r²SCAN+rVV10 against rev-vdW-DF2": {"on_each_member's_sign": {"agree": 9, "disagree": 0}, "on_each_pair's_order": {"agree": 32, "disagree": 0, "too_close_to_tell": 4}, "mean_difference": -0.254, "mean_absolute_difference_as_percent_of_the_mean_size": 18.5, "mean_absolute_difference_in_changes_between_members_as_percent_of_their_mean_size": 15.1}, "optB88-vdW against rev-vdW-DF2": {"on_each_member's_sign": {"agree": 9, "disagree": 0}, "on_each_pair's_order": {"agree": 32, "disagree": 0, "too_close_to_tell": 4}, "mean_difference": 0.0678, "mean_absolute_difference_as_percent_of_the_mean_size": 5.4, "mean_absolute_difference_in_changes_between_members_as_percent_of_their_mean_size": 11.7}, "RPBE against rev-vdW-DF2": {"on_each_member's_sign": {"agree": 7, "disagree": 1, "too_close_to_tell": 1}, "on_each_pair's_order": {"agree": 32, "disagree": 0, "too_close_to_tell": 4}, "mean_difference": 1.01, "mean_absolute_difference_as_percent_of_the_mean_size": 73.2, "mean_absolute_difference_in_changes_between_members_as_percent_of_their_mean_size": 26.3}}}]}